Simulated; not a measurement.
{"formula": "MgHfP2", "space_group": "R-3m", "property": "electric field gradients and quadrupole couplings", "method": {"name": "r²SCAN", "program": "dft", "known_error": "In our tests on 74 crystals, 83 quadrupole couplings of various elements lay typically 10% from the measured ones, and within 25% four times in five, though small ones can be far off."}, "notes": ["The gradients are for atoms at rest. Vzz is the tensor's principal value of largest size. A coupling is the size of eQVzz/h, for the isotope's tabulated quadrupole moment Q (Stone, IAEA, INDC(NDS)-0833, 2021).", "Spin–orbit coupling is left out, which can move the gradients at and beside Hf. In our tests it moved some heavy elements' by next to nothing, and Bi's in Bi₂Se₃ by over half."], "caution": "Some of these results are doubtful; see the notes after them.", "values": {"sites": {"Mg": {"Vzz_1e21_V_per_m2": 0.14, "asymmetry": 0.0, "Vzz_axis": "along c", "isotope": "25Mg", "quadrupole_coupling_size_MHz": 0.669, "highest_NQR_line_MHz": 0.201}, "Hf": {"Vzz_1e21_V_per_m2": -3.34, "asymmetry": 0.0, "isotope": "177Hf", "quadrupole_coupling_size_MHz": 272, "highest_NQR_line_MHz": 58.4}, "P": {"Vzz_1e21_V_per_m2": -0.26, "asymmetry": 0.0}}}, "structure": {"cell": {"a": 3.737, "c": 18.595}, "sites": [["Mg", "3a", 0, 0, 0], ["Hf", "3b", 0, 0, 0.5], ["P", "6c", 0, 0, 0.2476]], "relaxed_in": "r²SCAN", "starting_structure": "a calculated one from the Alexandria database"}, "ground_state": {"method": "r²SCAN", "program": "dft", "energy_above_hull_meV_per_atom": 18, "magnetic_order": "none"}, "notes_on_the_results": {"notes": ["At Hf and P, a coarser mesh of k-points may change the gradient by up to a quarter, or by 0.04 × 10²¹ V/m² where it is small."]}, "run_times": {"this_property": ["r²SCAN single point with electric field gradients (4 atoms, 13,500 k-points): 20 s on 16 vCPUs (AMD EPYC).", "r²SCAN single point with electric field gradients (4 atoms, 5,324 k-points): 17 s on 4 vCPUs (AMD EPYC).", "Together these used 6.5 vCPU-minutes."]}}